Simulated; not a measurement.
{"property": "migration barrier of a dopant or an impurity", "host": "Cu2O", "host_structure": "cuprite", "guest": "P", "defect": "interstitial P", "charge": -1, "unpaired_electrons": 0, "choice_of_charge": "A rough first look in r²SCAN tried the charges +5, +3, +1 and −1, and set aside +5 and +3, for which it had no lowest form that held its carriers. This one was taken as the lowest of the rest over part of the gap. It needn't be the stable one at a given Fermi level.", "definition": "The highest point of the lowest path that was found on which the guest can travel without end in at least one direction, counted from the defect's lowest form (a form is a relaxed local minimum), at a fixed charge and spin. As for diffusion in equilibrium, the path needn't pass through that form, though a guest that starts there has to get out of it first. The guest may take a host atom's site while that atom stays beside it (within 3.3 Å for the lowest form, unless the path has a lower one, and about 4.7 Å on the way, or 0.3 Å more in the larger cell). It leaves out the energy to form the defect, and any trapping at others.", "method": "Plane-wave PAW DFT in our DFT code, on the host's r²SCAN lattice, with the supercell fixed and all atoms free. Forms were relaxed from many starts and joined by climbing-image elastic bands, in r²SCAN at 420 eV, in 96 sites with one mean-value k-point. The search then went on from its low forms and hops in 192 sites with one mean-value k-point. In all it took 234 relaxations and 247 bands in r²SCAN. r²SCAN's barrier is from single points on the deciding structures, at 520 eV with 2×2×2 k-points. HSE06's adds to each of those the change from r²SCAN to HSE06 in the 96-site cell, where both relaxed the forms and the bands. HSE06 had no search of its own. The barrier has no spin polarisation. Single points at 420 eV, with the searches' k-points, then tested the lowest form and the highest saddle against r²SCAN's triplet and, if that lay under 2.5 eV above, against a start with opposite spins. Warnings about magnetism can come from those. A charged cell has a uniform background, and no correction, which would nearly cancel in a barrier. There is no zero-point, thermal, spin–orbit or added dispersion term.", "known_errors": "Against measured barriers of interstitials, r²SCAN missed 13 in covalent semiconductors, mostly silicon, by 0.11 eV on average (at worst 0.75 too low); 5 of H, Li and He in TiO₂, SnO₂ and In₂O₃ by 0.42 eV on average (at worst 1.15 too low); and 10 loosely measured ones, most in nitrides, by 0.43 eV on average (at worst 1.15 too low). HSE06 did about as well. None was of a halogen or in HfO₂, ZrO₂ or Al₂O₃, and a measured barrier can include trapping or be along a harder direction. The search can miss a lower form or path. A second one, with other random starts and twice the effort, moved 3 of 97 barriers by over 0.1 eV. VASP, on the same structures, came within 0.02 eV of 18 r²SCAN barriers of closed-shell defects in hosts with a gap, on average, and 0.11 at worst.", "doubts": ["Some of these results are doubtful; see the notes after them."], "migration_barrier_eV": {"r2SCAN": 1.7, "HSE06": null}, "r2SCAN_barrier_is_for_travel": "in all three dimensions", "why_null": {"HSE06": "In the smaller cell the highest point of its hop was an end that had to be held in place, so HSE06's change wasn't taken at a saddle."}, "directions": {"about": "These are r²SCAN's as relaxed, and those by extent count from form A. Directions and planes are in the conventional cell, and stand for their equivalents, which together may span more dimensions than one path does. All but the lowest had a lighter search, and so are upper bounds.", "r2SCAN_barriers_by_extent_of_travel_eV": {"in all three dimensions": 1.66}, "if_it_never_rests_on_a_host_site": {"r2SCAN_barrier_eV": 1.35, "from_a_form_whose_r2SCAN_energy_is_eV": 0.31, "which_is": "P 0.6 Å from a site of O, with a displaced O atom 1.6 Å from it, and a host atom on another element's site. Nearest to the guest are 2 O at 1.58 to 1.63 Å."}}, "path": {"about": "Structures and energies here are r²SCAN's as relaxed, before the final single points, and energies count from form A. A letter stands for all of a form's copies by symmetry, and a hop may be taken either way. Up to five of the lowest forms are listed, with those on the path. Other atoms than those named may lie well off their sites.", "forms": {"A": {"r2SCAN_energy_eV": 0.0, "is": "P on a site of O, with a displaced O atom 1.6 Å from it. Nearest to the guest are 2 O at 1.58 to 1.59 Å."}, "B": {"r2SCAN_energy_eV": 0.04, "is": "P 0.6 Å from a site of O, with a displaced O atom 1.6 Å from it. Nearest to the guest are 2 O at 1.59 to 1.61 Å."}, "C": {"r2SCAN_energy_eV": 0.22, "is": "P 0.4 Å from a site of O, with a displaced O atom 1.6 Å from it, and a host atom on another element's site. Nearest to the guest are 2 O at 1.56 to 1.61 Å."}, "D": {"r2SCAN_energy_eV": 0.26, "is": "P on a site of O, with a displaced O atom 1.6 Å from it. Nearest to the guest are 2 O at 1.59 Å."}, "E": {"r2SCAN_energy_eV": 0.28, "is": "P 0.6 Å from a site of O, with a displaced O atom 1.6 Å from it. Nearest to the guest are 2 O at 1.57 Å."}, "F": {"r2SCAN_energy_eV": 0.31, "is": "P 0.6 Å from a site of O, with a displaced O atom 1.6 Å from it, and a host atom on another element's site. Nearest to the guest are 2 O at 1.58 to 1.63 Å."}, "G": {"r2SCAN_energy_eV": 0.45, "is": "P 0.4 Å from a site of O, with a displaced O atom 1.6 Å from it. Nearest to the guest are 1 O at 1.62 Å."}, "H": {"r2SCAN_energy_eV": 0.6, "is": "P on a site of O, with a displaced O atom 1.6 Å from it. Nearest to the guest are 1 O at 1.65 Å."}, "I": {"r2SCAN_energy_eV": 0.63, "is": "P 0.4 Å from a site of O, with a displaced O atom 1.6 Å from it. Nearest to the guest are 1 O at 1.63 Å."}, "J": {"r2SCAN_energy_eV": 0.67, "is": "P 0.3 Å from a site of O, with a displaced O atom 1.6 Å from it. Nearest to the guest are 1 O at 1.63 Å."}, "K": {"r2SCAN_energy_eV": 0.94, "is": "P 0.6 Å from a site of O, with a displaced O atom 1.7 Å from it. Nearest to the guest are 1 O at 1.67 Å and 1 Cu at 2.10 Å."}, "L": {"r2SCAN_energy_eV": 1.16, "is": "P between the sites, with a displaced O atom 2.8 Å from it. Nearest to the guest are 7 Cu at 2.15 to 2.69 Å."}, "M": {"r2SCAN_energy_eV": 1.55, "is": "P between the sites. Nearest to the guest are 6 Cu at 2.25 to 2.30 Å."}, "N": {"r2SCAN_energy_eV": 1.56, "is": "P between the sites. Nearest to the guest are 6 Cu at 2.17 to 2.35 Å."}}, "hops": [{"hop": 1, "between": ["E", "A"], "largest_moves": "O by 2.3 Å, O by 2.2 Å and P by 0.5 Å", "r2SCAN_energies_along_it_eV": [0.27, 0.31, 0.32, 0.29, 0.21, 0.14, 0.1, 0.02, 0.0, 0.0]}, {"hop": 2, "between": ["E", "D"], "largest_moves": "O by 1.3 Å, Cu by 1.1 Å, O by 1.1 Å and P by 0.6 Å", "r2SCAN_energies_along_it_eV": [0.28, 0.31, 0.39, 0.37, 0.38, 0.31, 0.28]}, {"hop": 3, "between": ["F", "D"], "largest_moves": "O by 1.7 Å, O by 1.3 Å and P by 0.8 Å", "r2SCAN_energies_along_it_eV": [0.31, 0.46, 0.53, 0.52, 0.49, 0.44, 0.35, 0.31, 0.28, 0.26]}, {"hop": 4, "between": ["F", "G"], "largest_moves": "P by 3.3 Å, O by 2.3 Å, Cu by 1.1 Å, O by 1.1 Å and Cu by 1.0 Å", "r2SCAN_energies_along_it_eV": [0.31, 0.44, 1.04, 1.33, 1.61, 1.24, 0.99, 0.54, 0.56, 0.45]}, {"hop": 5, "between": ["G", "L"], "largest_moves": "P by 1.6 Å and Cu by 1.0 Å", "r2SCAN_energies_along_it_eV": [0.45, 0.52, 0.75, 0.98, 1.11, 1.18, 1.3, 1.24, 1.25, 1.16]}, {"hop": 6, "between": ["N", "L"], "largest_moves": "O by 1.2 Å and P by 0.8 Å", "r2SCAN_energies_along_it_eV": [1.56, 1.59, 1.66, 1.55, 1.3, 1.14, 1.12], "is_the_highest": true}, {"hop": 7, "between": ["N", "M"], "largest_moves": "Cu by 0.8 Å", "r2SCAN_energies_along_it_eV": [1.56, 1.58, 1.63, 1.58, 1.55]}, {"hop": 8, "between": ["I", "G"], "largest_moves": "O by 1.2 Å and P by 0.6 Å", "r2SCAN_energies_along_it_eV": [0.63, 0.71, 0.67, 0.55, 0.5, 0.45]}, {"hop": 9, "between": ["I", "H"], "largest_moves": "Cu by 1.1 Å and P by 0.6 Å", "r2SCAN_energies_along_it_eV": [0.63, 0.77, 0.93, 0.73, 0.6]}, {"hop": 10, "between": ["H", "K"], "largest_moves": "Cu by 1.2 Å and P by 0.5 Å", "r2SCAN_energies_along_it_eV": [0.6, 0.72, 1.14, 1.04, 0.98]}, {"hop": 11, "between": ["K", "J"], "largest_moves": "Cu by 0.9 Å and P by 0.5 Å", "r2SCAN_energies_along_it_eV": [0.94, 0.96, 0.82, 0.69, 0.67]}, {"hop": 12, "between": ["I", "J"], "largest_moves": "Cu by 1.0 Å", "r2SCAN_energies_along_it_eV": [0.63, 0.64, 0.75, 0.72, 0.71]}], "a_sequence_of_hops_that_repeats": [1, 2, 3, 4, 5, 6, 7, 7, 6, 5, 8, 9, 10, 11, 12, 8, 4, 3, 2, 1], "at_the_highest_saddle": "Nearest to the guest are 6 Cu at 2.20 to 2.34 Å."}, "r2SCAN_as_relaxed_by_sites_in_the_supercell_eV": {"96": 1.58, "192": 1.66, "96, for the larger cell's form and saddle": 1.61}, "structures": {"about": "The cells are the host's r²SCAN ones. The atoms are those within 4.5 Å of the guest, in Å from it, as r²SCAN relaxed them. The saddle needn't lie beside the lowest form.", "space_group": "Pn-3m (224)", "conventional_cell_ang": [[4.246, 0.0, 0.0], [0.0, 4.246, 0.0], [0.0, 0.0, 4.246]], "supercell_ang": [[8.491, 8.491, 8.491], [-8.491, 8.491, -8.491], [-8.491, 8.491, 8.491]], "lowest_form": ["P 0.00 0.00 0.00", "O 0.59 -0.18 1.45", "O 0.13 1.57 -0.15", "Cu 1.06 -1.20 -1.38", "Cu -1.88 -0.93 0.77", "Cu -1.96 0.75 -0.89", "Cu 1.18 1.73 1.63", "Cu 2.92 0.99 -1.17", "Cu 2.93 -1.29 1.09", "Cu -1.30 -1.04 -3.11", "Cu 0.94 1.05 -3.24", "Cu -1.30 -3.14 -1.05", "Cu -1.31 1.04 3.18", "Cu -1.29 3.23 1.05", "Cu 0.92 -3.35 1.11", "Cu 0.91 3.34 -1.19", "Cu 0.84 -1.30 3.32", "O 1.98 2.18 -2.23", "O -2.35 2.09 2.07", "O -2.41 -2.06 -2.04", "O 1.97 -2.37 2.25", "O -2.36 2.12 -2.14", "O -2.34 -2.17 2.13", "O 3.83 -0.09 0.01", "Cu -3.56 1.05 1.09", "O 2.10 -2.38 -2.36", "Cu -3.67 -1.08 -1.05", "O -0.20 -0.05 -4.20", "O -0.24 -0.05 4.22", "O -0.21 -4.23 -0.05", "O -0.20 4.30 -0.01"], "highest_saddle": ["P 0.00 0.00 0.00", "Cu 1.94 -0.79 -0.68", "Cu -2.09 -0.33 -0.60", "Cu -0.68 1.89 -1.02", "Cu -0.27 -2.23 -0.52", "Cu -0.52 -1.03 2.03", "Cu -0.08 -0.60 -2.26", "Cu 1.53 1.37 1.87", "O -1.36 -2.37 1.09", "O -0.02 1.34 -2.67", "O 0.48 0.27 2.97", "O -1.59 2.66 0.52", "Cu 1.88 1.09 -2.31", "O 2.76 -1.85 0.75", "Cu -2.59 1.55 1.62", "O 2.55 2.43 0.71", "Cu 1.68 -2.88 1.84", "Cu 3.60 1.36 -0.39", "Cu 1.54 3.54 -0.38", "O -3.65 0.39 -1.43", "Cu -0.54 3.61 1.67", "Cu 1.61 -2.79 -2.43", "O -1.43 -1.50 -3.49", "O 0.53 -3.83 -1.33", "Cu 3.73 -0.69 1.77", "Cu -2.87 1.64 -2.58", "Cu -0.53 1.43 3.96", "Cu -2.49 -2.60 -2.47", "Cu 1.58 -0.69 4.06"]}, "notes_on_the_results": {"doubts": ["1 of the search's elastic bands or relaxations gave no result, which could hide a lower path.", "In r²SCAN the search met a form with two or more host atoms on other elements' sites, 1.6 eV under the path's top. It doesn't follow such forms, and a path through them could be lower.", "The lowest form's or the saddle's largest moves, in the smaller cell and then in HSE06, add up to over 0.8 Å, so HSE06's value is less sure."]}, "warnings_in_any_run_including_those_set_aside": {"cutoff_below_recommended": "The cutoff of 420 eV is below the recommended 500 eV.", "lost_moment": "An atom or the cell lost its initial magnetic moment.", "neb_end_point": "The last end point has a residual force of 0.217 eV/Å, so the barrier from this end point is underestimated.", "barrier_in_doubt": "The path is highest at an end point, so it has no barrier, to the accuracy of force_tolerance."}, "run_times": ["a first look at one charge, with several r²SCAN relaxations side by side, in our DFT code (97 atoms): 685 s on 16 vCPUs (AMD EPYC).", "a stretch of the search, which is many r²SCAN relaxations and elastic bands, in our DFT code, 18 runs (97 to 193 atoms): 1,511 to 8,554 s each on 16 vCPUs (AMD EPYC).", "r²SCAN single point, in our DFT code, 2 runs (97 atoms): 39 to 52 s each on 16 vCPUs (AMD EPYC).", "r²SCAN single point, at the higher cutoff and on the finer mesh, in our DFT code, 5 runs (193 atoms): 271 to 363 s each on 16 vCPUs (AMD EPYC).", "relaxations in r²SCAN and then in HSE06, in our DFT code, 2 runs (97 atoms): 176 to 181 s each on 16 vCPUs (AMD EPYC).", "elastic bands in r²SCAN and then in HSE06, with their ends' relaxations, in our DFT code, 3 runs (97 atoms): 822 to 1,110 s each on 16 vCPUs (AMD EPYC).", "HSE06 single point, in our DFT code (97 atoms): 133 s on 16 vCPUs (AMD EPYC).", "r²SCAN single points that test a closed shell against spin-polarised states, in our DFT code (193 atoms): 597 s on 16 vCPUs (AMD EPYC).", "r²SCAN and HSE06 single points that test a closed shell against spin-polarised states, in our DFT code, 2 runs (97 atoms): 726 to 826 s each on 16 vCPUs (AMD EPYC)."]}